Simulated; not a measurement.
{"formula": "Ca2Sn2Bi", "space_group": "P4/mbm", "property": "plasma frequency and Fermi velocity", "method": {"name": "r²SCAN+rVV10", "program": "The DFT code and BoltzTraP2 26.3.1", "known_error": "In our tests on 28 metals, its plasma frequencies missed the measured ones by 13% in the median and were mostly too high, most of all in the magnets Fe and FeSn, at 1.7 and 2.6 times the measured."}, "notes": ["BoltzTraP2 interpolated the bands from 190 irreducible k-points. The sums over the Fermi surface are at 300 K, without spin–orbit coupling. The plasma frequency is Drude's, unscreened. All electrons are taken to have one mean free path λ, which isn't calculated. Correlations that make electrons heavier are left out."], "structure": {"cell": {"a": 8.086, "c": 4.566}, "sites": [["Ca", "4g", 0.1749, 0.6749, 0], ["Sn", "4h", 0.376, 0.876, 0.5], ["Bi", "2b", 0, 0, 0.5]], "relaxed_in": "r²SCAN+rVV10", "starting_structure": "a calculated one from the Alexandria database"}, "values": {"plasma_frequency_eV": 3.6, "rms_fermi_velocity_1e5_m_per_s": 7.9, "resistivity_times_mean_free_path_1e-16_ohm_m2": 31.1, "lowest_plasma_frequency_eV": 3.35, "highest_plasma_frequency_eV": 4.06, "resistivity_times_mean_free_path_along_best_axis_1e-16_ohm_m2": 22.2, "resistivity_times_mean_free_path_along_worst_axis_1e-16_ohm_m2": 38.9}, "ground_state": {"method": "r²SCAN+rVV10", "program": "dft", "energy_above_hull_meV_per_atom": 64, "magnetic_order": "none"}, "notes_on_the_results": {"notes": ["The plasma frequency is 3.35 eV in the ab plane and 4.06 along c, with a root mean square of 3.60. On their own k-mesh, these sums have 0.24 states per eV and atom at the Fermi level.", "The resistivity times λ is 38.9 × 10⁻¹⁶ Ω m² in the ab plane and 22.2 along c, with a harmonic mean of 31.1."]}, "run_times": {"this_property": ["r²SCAN+rVV10 single point with band energies, 5 runs (10 atoms, 160 k-points): from 8 s (bands at 36 k-points) to 27 s (bands at 320 k-points) on 16 vCPUs (AMD EPYC), summing to 79 s.", "BoltzTraP2, band interpolation and Boltzmann transport, 3 runs (10 atoms, 6 bands): from 6 s (36 irreducible k-points) to 9 s (84 irreducible k-points) on 4 vCPUs (AMD EPYC), summing to 22 s.", "Together these used 23 vCPU-minutes."]}}